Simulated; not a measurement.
{"formula": "MnRhZn2", "space_group": "I4/mmm", "property": "magnetic ground state among collinear orders", "method": {"name": "r²SCAN", "program": "dft", "known_error": "On metals of V to Ni other than oxides and halides in our tests, it told rightly whether a magnet has a net moment or is an antiferromagnet in 82 of 96, made strong magnets' net moments 14% too large on average, and gave moments to 13 of 22 that have no magnetic order. Its competing phases and elements may have used any of our builds. Put on one zero, their energies agreed within 0.13 meV per atom in nine of ten, but about one magnetic run in fifty ended in another state."}, "notes": ["The moments are spins alone, and a site's is that within a sphere whose radius is about 0.4 of its atom's shortest bond.", "Moments that are too large can reverse the polarisation's sign, as they do in iron.", "In our tests r²SCAN made most magnetic metals' net moments too large, a few by over half. A weak moment can be several times too large, and even a large one may not be real."], "caution": "Some of these results are doubtful; see the notes after them.", "values": {"magnetic_order": "ferromagnetic", "kind_of_order_is_decided_in_this_method": true, "net_moment_μB_per_formula_unit": 4.29, "magnetisation_T": 0.91, "site_moments_μB": {"Mn": 3.95, "Rh": 0.37, "Zn": -0.04}, "spin_polarisation_at_fermi_level_percent": -14, "list_of_orders": [{"order": "parallel spins", "energy_meV_per_magnetic_atom": 0}, {"order": "spins opposed in 1/4 of the Mn–Mn pairs at 3.81 Å and 1/4 at 4.65 Å", "energy_meV_per_magnetic_atom": 67}, {"order": "spins opposed in half of the Mn–Mn pairs at 3.81 Å and half at 4.65 Å", "energy_meV_per_magnetic_atom": 120}, {"order": "spins opposed in half of the Mn–Mn pairs at 3.81 Å and 3/4 at 4.65 Å", "energy_meV_per_magnetic_atom": 147}, {"order": "spins opposed in all of the Mn–Mn pairs at 3.81 Å and half at 4.65 Å", "energy_meV_per_magnetic_atom": 149}]}, "structure": {"cell": {"a": 3.809, "c": 7.57}, "sites": [["Mn", "2a", 0, 0, 0], ["Rh", "2b", 0, 0, 0.5], ["Zn", "4d", 0, 0.5, 0.25]], "relaxed_in": "r²SCAN", "starting_structure": "a calculated one from the Alexandria database"}, "ground_state": {"method": "r²SCAN", "program": "dft", "energy_above_hull_meV_per_atom": 0}, "notes_on_the_results": {"notes": ["By their coarse meshes of k-points, the list's energies can be several meV off.", "The polarisation is averaged over about 0.1 eV, and is negative since it favours the minority spin.", "This is the lowest state found from seven collinear starts. The list's distances and energies, per Mn, are from rougher runs with fewer k-points, on the structure relaxed from parallel spins. With the two compared states relaxed and with the full k-points, the best other state of short period (spins opposed in half of the pairs at 3.81 Å and half at 4.65 Å) lies 115 meV per Mn higher. An order that turns over less often, as with two layers up and two down, or unevenly, as with one spin in four, lies closer to parallel spins, at +67 meV per Mn in the rougher runs, but isn't counted as the best other state. The list leaves out further states, from +147 up."]}}